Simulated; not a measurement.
{"formula": "Sc6PdCu2", "space_group": "Immm", "property": "magnetic ground state among collinear orders", "method": {"name": "r²SCAN", "program": "dft", "known_error": "On metals with no moment on V to Ni or in an f shell in our tests, it told rightly whether a magnet has a net moment or is an antiferromagnet in 4 of 7, gave moments to 7 of 18 that have no magnetic order, and made weak magnets' moments several times too large. Its competing phases and elements may have used any of our builds. Put on one zero, their energies agreed within 0.13 meV per atom in nine of ten, but about one magnetic run in fifty ended in another state."}, "notes": ["The moments are spins alone, and a site's is that within a sphere whose radius is about 0.4 of its atom's shortest bond.", "A label such as Sc1 counts that element's sites, in the structure's order.", "The polarisation is averaged over about 0.1 eV."], "caution": "Some of these results are doubtful; see the notes after them.", "values": {"magnetic_order": "ferromagnetic", "kind_of_order_is_decided_in_this_method": false, "net_moment_μB_per_formula_unit": 0.76, "magnetisation_T": 0.049, "site_moments_μB": {"Sc1": 0.05, "Sc2": 0.06, "Sc3": 0.06}, "spin_polarisation_at_fermi_level_percent": 15, "list_of_orders": [{"order": "parallel spins", "energy_meV_per_magnetic_atom": 0}, {"order": "no moments", "energy_meV_per_magnetic_atom": 2.3}]}, "structure": {"cell": {"a": 8.8, "b": 8.899, "c": 9.128}, "sites": [["Sc", "8l", 0, 0.3254, 0.284], ["Sc", "8m", 0.1806, 0, 0.2676], ["Sc", "8n", 0.1971, 0.2491, 0], ["Pd", "2a", 0, 0, 0], ["Pd", "2d", 0.5, 0, 0.5], ["Cu", "4e", 0.3598, 0, 0], ["Cu", "4h", 0, 0.129, 0.5]], "relaxed_in": "r²SCAN", "starting_structure": "a calculated one from the Alexandria database"}, "ground_state": {"method": "r²SCAN", "program": "dft", "energy_above_hull_meV_per_atom": 49}, "notes_on_the_results": {"notes": ["By their coarse meshes of k-points, the list's energies can be several meV off.", "The magnetic order is undecided, since the lowest states are too close to rank with confidence. One of them has no moments, and the values are for another. DFT often gives a metal weak moments that the real one lacks, so this one's may not be real.", "This is the lowest state found from 11 collinear starts. The list's distances and energies, per Sc, are from rougher runs with fewer k-points, on the structure relaxed from parallel spins. With the full k-points, and relaxed only where that promised a gain, the best other state lies 2.1 meV per Sc higher."]}}